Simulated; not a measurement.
{"formula": "C10H20Cl3NbO2", "space_group": "P-1", "property": "effective masses", "method": {"name": "r²SCAN+rVV10 without spin–orbit coupling or phonons, as the bare bands' conductivity masses, averaged over each edge's carriers at 300 K", "program": "The DFT code and BoltzTraP2 26.3.1"}, "notes": ["A carrier's mass is the harmonic mean over directions.", "The distance to the next band is the least at one k-point, among the states within 0.1 eV of the edge.", "A density-of-states mass gives the effective density of states at 300 K, and can lie under the conductivity mass where a band isn't parabolic.", "Values are capped at 50 mₑ. A heavier mass is only rough, and the interpolation's noise can make it far too light.", "Coordinates of k are in the reciprocal axes of the conventional cell.", "The remaining notes are on the crystal's structure and ground state.", "In a crystal of molecules, the gap in r²SCAN+rVV10 was typically 35 to 45% narrower than by G₀W₀ in our tests."], "caution": "Some of these results are doubtful; see the notes after them.", "values": {"electron_mass_mₑ": 45, "electron_masses_by_direction_mₑ": {"at 5° from b": 25, "at 11° from the normal to the bc plane": 39, "normal to the ab plane": "over 50"}, "electron_density_of_states_mass_mₑ": 14, "effective_density_of_conduction_states_at_300_K_per_cm3": 1.3e+21, "conduction_bottom_at": "zone-boundary point k = (0, 0, 0.5)", "distance_to_the_next_conduction_band_eV": 0.0, "hole_mass_mₑ": 32, "hole_masses_by_direction_mₑ": {"at 25° from [1−10]": 18, "at 24° from [110]": 45, "at 18° from c": "over 50"}, "hole_density_of_states_mass_mₑ": 15, "effective_density_of_valence_states_at_300_K_per_cm3": 1.4e+21, "valence_top_at": "zone-boundary point k = (0, 0, 0.5)", "distance_to_the_next_valence_band_eV": 0.0}, "structure": {"cell": {"a": 6.917, "b": 7.214, "c": 15.047, "alpha": 80.56, "beta": 76.85, "gamma": 72.51}, "sites": [["Nb", "2i", 0.0037, 0.231, 0.2161], ["H", "2i", 0.0062, 0.5737, 0.5771], ["H", "2i", 0.0572, 0.0388, 0.9285], ["H", "2i", 0.0894, 0.7505, 0.3419], ["H", "2i", 0.1716, 0.1174, 0.5174], ["H", "2i", 0.1484, 0.3782, 0.9367], ["H", "2i", 0.2328, 0.4249, 0.3539], ["H", "2i", 0.1828, 0.8121, 0.4871], ["H", "2i", 0.2519, 0.0536, 0.6565], ["H", "2i", 0.2602, 0.3224, 0.5201], ["H", "2i", 0.2782, 0.2163, 0.7283], ["H", "2i", 0.3058, 0.0723, 0.8788], ["H", "2i", 0.3059, 0.4374, 0.9998], ["H", "2i", 0.3291, 0.7589, 0.9833], ["H", "2i", 0.3301, 0.7586, 0.281], ["H", "2i", 0.4107, 0.138, 0.4498], ["H", "2i", 0.3561, 0.6007, 0.4401], ["H", "2i", 0.4007, 0.3994, 0.8807], ["H", "2i", 0.4518, 0.9739, 0.7218], ["H", "2i", 0.4549, 0.7185, 0.8677], ["H", "2i", 0.428, 0.8195, 0.4238], ["C", "2i", 0.112, 0.2069, 0.3353], ["C", "2i", 0.1449, 0.3285, 0.397], ["C", "2i", 0.1346, 0.0305, 0.3148], ["C", "2i", 0.2031, 0.9814, 0.883], ["C", "2i", 0.2527, 0.2199, 0.4758], ["C", "2i", 0.2129, 0.8182, 0.3394], ["C", "2i", 0.2644, 0.4541, 0.9327], ["C", "2i", 0.2941, 0.0643, 0.7203], ["C", "2i", 0.306, 0.7729, 0.9127], ["C", "2i", 0.2992, 0.7593, 0.4278], ["O", "2i", 0.1531, -0.0082, 0.7936], ["O", "2i", 0.1714, 0.6578, 0.9082], ["Cl", "2i", 0.1319, 0.5146, 0.1745], ["Cl", "2i", 0.2753, 0.0518, 0.1034], ["Cl", "2i", 0.3325, 0.6057, 0.7029]], "relaxed_in": "r²SCAN+rVV10", "starting_structure": "a measured one from the Crystallography Open Database"}, "ground_state": {"method": "r²SCAN+rVV10", "program": "dft", "energy_above_hull_meV_per_atom": 153, "magnetic_order": "none"}, "notes_on_the_results": {"notes": ["Electrons, whose edge lies at the zone-boundary point k = (0, 0, 0.5): 24.6 mₑ at 5° from b, 38.7 at 11° from the normal to the bc plane and 2200 normal to the ab plane, with a harmonic mean of 44.8. Their density-of-states mass, with all bands and valleys, is 13.8 mₑ. At the edge's own wavevector, the next band lies 0.02 eV higher. Among the states within 0.1 eV of the edge, that vertical distance falls to zero.", "Holes, whose edge lies at the zone-boundary point k = (0, 0, 0.5): 18.1 mₑ at 25° from [1−10], 44.7 at 24° from [110] and 64 at 18° from c, with a harmonic mean of 32.2. Their density-of-states mass, with all bands and valleys, is 14.5 mₑ. At the edge's own wavevector, the next band lies 0.02 eV lower. Among the states within 0.1 eV of the edge, that vertical distance falls to zero.", "A check of the slopes at some points suggests that the interpolation makes the holes about 10% too heavy."], "on_the_method": {"known_error": "We have no test on crystals of molecules or on bands as narrow as its electrons' and holes', whose masses depend strongly on the functional, and whose real carriers often hop as small polarons."}}, "run_times": {"this_property": ["r²SCAN+rVV10 single point with band energies, 5 runs (72 atoms, 18 k-points): from 10 s (bands at 1 k-point) to 2.6 min (bands at 320 k-points) on 16 vCPUs, summing to 6.2 min.", "BoltzTraP2, band interpolation and Boltzmann transport (72 atoms, 4 bands, 57 irreducible k-points): 3 s on 4 vCPUs (AMD EPYC).", "Together these used 99 vCPU-minutes."]}}